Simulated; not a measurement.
{"formula": "Ti5Si", "space_group": "R32", "property": "dilute substitutional solute", "of": {"solute": "Sb"}, "method": {"name": "r²SCAN supercell, relaxed in a fixed cell and corrected for its strain", "program": "dft", "known_error": "In pure non-magnetic metals, plain r²SCAN missed 22 measured heats of solution by 0.13 eV on average and up to 0.5, 32 changes of volume by 0.6 Å³ and up to 3.8, with transition metals' the worst, and 18 bindings with a vacancy by 0.07 eV and up to 0.2, and all three heats at saturation were 0.3 to 0.7 eV too high; no compound was checked."}, "notes": ["One atom of Sb took the place of one of Si or Ti in a supercell of 48 atoms that repeats every 10.1 Å, and the atoms were relaxed in the fixed cell. Each of three unlike sites was calculated.", "An element's sites are numbered in the order in which the structure lists them."], "structure": {"cell": {"a": 5.033, "c": 13.266}, "sites": [["Ti", "6c", 0, 0, 0.1511], ["Ti", "9d", 0.6038, 0, 0], ["Si", "3b", 0, 0, 0.5]], "relaxed_in": "r²SCAN", "starting_structure": "a calculated one from the Materials Project"}, "values": {"replaces": "Si", "heat_of_solution_from_its_element_eV": -1.71, "chemical_potential_of_the_replaced_atom_for_that_heat_from_its_element_eV": -2.14, "heat_of_solution_at_saturation_eV": 0.11, "change_of_volume_Å3_per_solute_atom": 9.4}, "ground_state": {"method": "r²SCAN", "program": "dft", "energy_above_hull_meV_per_atom": 53, "magnetic_order": "none"}, "notes_on_the_results": {"notes": ["Its heat of solution on Si is −1.71 eV, counted from rhombohedral Sb (space group R-3m), so dissolving it gives off heat. By these energies the host lies above a mixture of other phases, and so can't grow in equilibrium. The conditions that those would set stand in for its growth, with a chemical potential, counted from the element at 0 K, of −2.14 eV for Si. The heat would be −0.32 eV on Ti1 and 0.38 eV on Ti2. At saturation the heat on Si is 0.11 eV, with chemical potentials, counted from the elements at 0 K, of −1.83 eV for Sb and −2.14 eV for Si, in equilibrium with solid Ti₂Si (structure by analogy) and solid Ti₆SiSb₂ from OQMD. That heat depends on how stable solid Ti₂Si and solid Ti₆SiSb₂ really are, for which only a predicted structure was used. The higher the heat at saturation, the less dissolves. The host lies 53 meV per atom above its competing phases of other formulas, and is taken as level with them for the chemical potentials, which is a convention: setting them by the host and some of those phases could move a heat by many times that much.", "With the Sb on Si, relaxing moves the nearest atoms: 12 Ti by 0.07 Å outwards on average. The Sb stays on the site, and as nearest neighbours has 12 Ti at 2.78 to 2.98 Å. By the cell's stress and the host's bulk modulus, each atom of Sb would swell the crystal by 9.4 Å³, or 58% of a mean atom's volume. For the fixed cell's strain, 0.03 eV has been taken off its energy there. This state has no moments, and no run started with one on the solute.", "On Ti1 the Sb would change the volume by +5.4 Å³, and has 9 Ti at 2.80 to 2.96 Å and 3 Si at 3.14 Å. On Ti2 it would change the volume by +5.2 Å³, and has 8 Ti at 2.69 to 2.88 Å and 2 Si at 2.89 Å.", "No site between the atoms was calculated. Each cell was relaxed again after the Sb had been pushed 0.3 Å off its place, so that no symmetry could hold it. That gained no more than 0.02 eV. A lower form may still have been missed. Zero-point motion and the entropy of vibrations are left out."]}, "run_times": {"this_property": ["Choice of a supercell: 3 s on 16 vCPUs (AMD EPYC).", "r²SCAN single point, 3 runs (6 atoms, 12×12×12 k-mesh): 28 to 46 s each on 4 vCPUs (Intel Xeon), summing to 1.7 min.", "r²SCAN single point, 6 runs (48 atoms): from 69 s to 4.5 min (both of those: 25 k-points, spin-polarised) on 16 vCPUs (Intel Xeon), summing to 16 min.", "r²SCAN relaxation in a fixed cell, 9 runs (48 atoms, 25 k-points): from 20 s (4 steps) to 1.7 min (5 steps) on 16 vCPUs, summing to 9.2 min.", "Together these used 6.9 vCPU-hours.", "Its runs, timed or not, include those on the perfect crystal, but not any shared ones behind its elements' energies and its competing phases."]}}